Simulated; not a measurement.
{"formula": "Ca3Fe2Si3O12", "space_group": "Ia-3d", "property": "the elastic constants, and the bulk, shear and Young's moduli, in a hybrid", "method": {"name": "small strains in a hybrid, starting from the crystal as relaxed in r²SCANh", "program": "dft", "run_in": "r²SCANh", "as_run": ["The DFT code strained the relaxed crystal in r²SCANh. Its stresses aren't corrected for its coarse k-mesh, since r²SCAN may not hold this insulator's state."], "in_general": "The crystal is strained slightly along each independent direction, in the hybrid that relaxed it and its own magnetic order. Each cell's atoms are relaxed on a coarse k-mesh, and r²SCAN's change of stress on a fine one corrects for that, except in a magnetic or correlated insulator, or where a strain nearly closes r²SCAN's gap. The moduli are Hill's means at 0 K. The DFT code relaxes the crystal and each strained cell's atoms, and gives the stresses. Our own scripts combine them and fit the constants."}, "notes": ["The DFT code strained the relaxed crystal in r²SCANh. Its stresses aren't corrected for its coarse k-mesh, since r²SCAN may not hold this insulator's state."], "structure": {"cell": {"a": 12.037}, "sites": [["Ca", "24c", 0.125, 0, 0.25], ["Fe", "16a", 0, 0, 0], ["Si", "24d", 0.375, 0, 0.25], ["O", "96h", 0.0395, 0.0487, 0.6556]], "relaxed_in": "r²SCANh", "starting_structure": "a measured one from the Crystallography Open Database"}, "values": {"bulk_modulus_in_GPa": 159, "shear_modulus_in_GPa": 90, "Young's_modulus_in_GPa": 228}, "notes_on_the_results": {"notes": ["Elastic constants in GPa (atoms relaxed under strains of about 1%, averaged over magnetic domains): C₁₁ = 293, C₁₂ = 92.6, C₄₄ = 84.6.", "A polycrystal, by Hill's mean: bulk modulus 159 GPa, shear modulus 90.5 GPa, Young's modulus 228 GPa, Poisson's ratio 0.26."]}, "run_times": {"this_calculation": ["r²SCANh relaxation in a fixed cell for the elastic constants, 5 runs (80 atoms, 4 k-points, spin-polarised): from 72 s (2 steps) to 3.0 min (5 steps) on 32 vCPUs, summing to 9.7 min."]}}